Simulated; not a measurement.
{"formula": "Sm2Fe12P7", "space_group": "P-6", "property": "magnetic ground state among collinear orders", "method": {"name": "r²SCAN", "program": "our DFT code", "known_error": "On metals of V to Ni other than oxides and halides in our tests, it told rightly whether a magnet has a net moment or is an antiferromagnet in 82 of 96, made strong magnets' net moments 14% too large on average, and gave moments to 13 of 22 that have no magnetic order. Its competing phases and elements may have used any of our builds. Put on one zero, their energies agreed within 0.13 meV per atom in nine of ten, but about one magnetic run in fifty ended in another state."}, "notes": ["The moments are spins alone, and a site's is that within a sphere whose radius is about 0.4 of its atom's shortest bond.", "A label such as Sm1 counts that element's sites, in the structure's order.", "Sm is calculated as trivalent, with its 4f electrons held in the core, so their moment and levels are left out. Its PAW file is pslibrary's, regenerated with an added f projector that was set by agreement with VASP.", "r²SCAN puts the magnetic metals Cr, Fe and Co too low in energy beside many of their compounds, so one that has been made can seem unstable, most of all where that element is among its competing phases.", "Plain r²SCAN's moments in the antiferromagnetic metals that we tested were about right where the measured ones are large, but 1 to 2 μB too high where those are about 2 μB or less. Plain r²SCAN also gives moments, small or large, to many metals that have no magnetic order."], "caution": "Some of these results are doubtful; see the notes after them.", "structure": {"cell": {"a": 9.334, "c": 3.6}, "sites": [["Sm", "1a", 0, 0, 0], ["Sm", "1d", "1/3", "2/3", 0.5], ["Fe", "3j", 0.0945, 0.3789, 0], ["Fe", "3j", 0.3967, 0.2211, 0], ["Fe", "3k", 0.0618, 0.7704, 0.5], ["Fe", "3k", 0.5439, 0.1147, 0.5], ["P", "1e", "2/3", "1/3", 0], ["P", "3j", 0.0712, 0.6183, 0], ["P", "3k", 0.2671, 0.0597, 0.5]], "relaxed_in": "r²SCAN", "starting_structure": "a calculated one from the Materials Project"}, "values": {"magnetic_order_without_4f_moments": "antiferromagnetic", "kind_of_order_is_decided_in_this_method": false, "net_moment_without_4f_moments_μB_per_formula_unit": 0.0, "site_moments_without_4f_moments_μB": {"Sm1": [0.04, -0.04], "Fe1": [2.52, -2.52, 2.45, -2.45, 2.42, -2.42], "Fe2": [1.52, -1.52, 1.41, -1.41, 0.85, -0.85], "Fe3": [2.4, -2.4, 2.34, -2.34, 2.13, -2.13], "Fe4": [2.86, -2.86, 2.63, -2.63, 2.59, -2.59], "P2": 0.0, "P3": 0.0}, "list_of_orders": [{"order": "spins opposed in none of the Fe1–Fe2 pairs at 2.53 Å, 2/3 of the Fe2–Fe3 pairs at 2.75 Å and none of the Fe2–Fe4 pairs at 2.76 Å", "energy_meV_per_magnetic_atom": -13.1}, {"order": "spins opposed in none of the Fe1–Fe2 pairs at 2.53 Å, 2/3 of the Fe2–Fe3 pairs at 2.75 Å and 2/3 of the Fe2–Fe4 pairs at 2.76 Å", "energy_meV_per_magnetic_atom": -8.5}, {"order": "spins opposed in 2/3 of the Fe1–Fe2 pairs at 2.53 Å, 2/3 of the Fe2–Fe3 pairs at 2.75 Å and 2/3 of the Fe2–Fe4 pairs at 2.76 Å", "energy_meV_per_magnetic_atom": -5.1}, {"order": "parallel spins", "energy_meV_per_magnetic_atom": 0}, {"order": "spins opposed in all of the Fe1–Fe2 pairs at 2.53 Å, all of the Fe2–Fe3 pairs at 2.75 Å and none of the Fe2–Fe4 pairs at 2.76 Å", "energy_meV_per_magnetic_atom": 11.4}]}, "ground_state": {"method": "r²SCAN", "program": "our DFT code", "energy_above_hull_meV_per_atom": 51}, "notes_on_the_results": {"notes": ["By their coarse meshes of k-points, the list's energies can be several meV off.", "The magnetic order is undecided, since the lowest states are too close to rank with confidence. One of them has a net moment of 8.4 μB per formula unit, and the values are for another. Spins are parallel out to 2.55 Å, and opposed in 1/3 of the Fe1–Fe2 pairs at 2.59 Å and in 1/3 of the Fe2–Fe3 pairs at 2.67 Å.", "This is the lowest state found from 26 collinear starts. The list's distances and energies, per Fe, are from rougher runs with fewer k-points, on the structure relaxed from parallel spins. The order that ends lowest has 1/3 of Fe1–Fe2 at 2.53 Å, 1/3 of Fe2–Fe3 at 2.75 Å and 1/3 of Fe2–Fe4 at 2.76 Å opposed. With the two compared states relaxed and with the full k-points, this state lies 32 meV per Fe below parallel spins. The list leaves out further states, from −2.2 up.", "By our own fit to the orders' energies, the couplings compete. So a non-collinear order, which this search leaves out, is likely to be lower.", "In its magnetic order, a distortion strains the crystal by up to 0.3% and shifts atoms by up to 0.07 Å, which is averaged out in the structure that is given."]}}